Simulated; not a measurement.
{"formula": "Cs5Au4Cl", "space_group": "Immm", "property": "Mössbauer parameters", "of": {"nucleus": "197Au"}, "method": {"name": "r²SCAN", "program": "dft", "known_error": "Those of linear gold(I) were 11 to 38% too small, and those of square-planar gold(III) up to 1.9 mm/s off, most of all where the measured one is near zero."}, "notes": ["Spin–orbit coupling is left out, which can move the gradients at and beside Au. In our tests it moved some heavy elements' by next to nothing, and Bi's in Bi₂Se₃ by over half.", "The line was fitted to shifts from −1.47 to +2.45 mm/s, so one outside that range may be further off.", "The remaining notes are on the crystal's structure and ground state.", "In an intermetallic compound, boride, carbide or silicide of a transition metal, the gap in r²SCAN can be too wide as well as too narrow."], "values": {"sites": {"Au1": {"isomer_shift_mm_per_s": null, "quadrupole_splitting_mm_per_s": 0.03, "Vzz_1e21_V_per_m2": 0.32, "asymmetry": 0.46, "Vzz_axis": "along c"}, "Au2": {"isomer_shift_mm_per_s": null, "quadrupole_splitting_mm_per_s": -0.04, "Vzz_1e21_V_per_m2": -0.34, "asymmetry": 0.66, "Vzz_axis": "along a"}}}, "structure": {"cell": {"a": 5.085, "b": 7.213, "c": 25.62}, "sites": [["Cs", "2a", 0, 0, 0], ["Cs", "4i", 0, 0, 0.2017], ["Cs", "4i", 0, 0, 0.4056], ["Au", "4j", 0.5, 0, 0.1004], ["Au", "4j", 0.5, 0, 0.3029], ["Cl", "2d", 0.5, 0, 0.5]], "relaxed_in": "r²SCAN", "starting_structure": "a calculated one from the Alexandria database"}, "ground_state": {"method": "r²SCAN", "program": "dft", "energy_above_hull_meV_per_atom": 54, "magnetic_order": "none"}, "notes_on_the_results": {"notes": ["The parameters are for atoms at rest. Velocities are for the γ ray of 77.3 keV. The splitting has the sign of eQVzz, for the ground level's tabulated quadrupole moment Q of +547 mb (Stone, IAEA, INDC(NDS)-0833, 2021). A site's number counts its element's sites in the structure's order.", "At Au1 the isomer shift comes out as +8.64 mm/s.", "At Au2 the isomer shift comes out as +8.60 mm/s.", "By Löwdin's projections in the DFT code, Au1's d orbitals hold 9.84 electrons, and dxy + dx²−y² − (dxz + dyz)/2 − dz² is 0.00, with z along the axis of Vzz; Au2's d orbitals hold 9.84 electrons, and dxy + dx²−y² − (dxz + dyz)/2 − dz² is 0.00, with z along the axis of Vzz. These counts move charge from anions to cations, so they compare only between sites with like neighbours, and to about 0.03 electron. A positive imbalance makes Vzz more positive, but uneven p orbitals, which aren't counted, often outweigh it.", "The isomer shift is against a source in Pt, from the density at the nucleus by a straight line that is fitted to the measured shifts of 12 sites. It misses those by nearly a fifth of their range, so the shift isn't given as a value."]}, "run_times": {"this_property": ["r²SCAN single point with electric field gradients (10 atoms, 80 k-points): 24 s on 4 vCPUs (Intel Xeon).", "r²SCAN single point (10 atoms, 80 k-points): 34 s on 4 vCPUs (Intel Xeon).", "Together these used 3.9 vCPU-minutes."]}}